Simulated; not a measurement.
{"formula": "Ti8V2Fe", "space_group": "C2/m", "property": "orbital make-up of the electronic states", "method": {"name": "r²SCAN, with Löwdin's projections of the states", "program": "our DFT code", "known_error": "In our tests on 61 crystals, our DFT code and VASP agreed within 0.05 eV on a centre and 1 point on a share nine times in ten, but another choice of orbitals often changes a share by 10 to 60% of itself, and typically moves a centre by 0.1 eV, or by 0.3 for an early metal's d and 0.7 for a metal's p."}, "notes": ["Our DFT code projects the states on free atoms' orbitals, made orthogonal by Löwdin's method, and our own script averages over energy, so counts and shares are approximate.", "A shell's centre is the mean energy of the middle 80% of its filled states, over all its element's atoms, and its marks are the means around their 10% and 90% points. Its count includes its share of the bonds, so a formally empty shell has one too.", "Energies are from the Fermi level, and states are counted down to −12 eV, or −17 for Ti 3d and V 3d. A shell may have gaps between its marks, so its centre is a mean and needn't be a level. Weight in a distant band can pull a mark far out, and the centre too.", "Densities of states are of both spins, and are converged to about 5%, except beside narrow peaks and in dips. Those at the Fermi level are averaged over about 0.1 eV, so beside a steep edge they take in its tail.", "The rest of the states lies in shells that aren't named, such as most elements' outer s, or in no orbital, as between the atoms. Most metals' empty p shells aren't projected on, so their neighbours' counts and shares take in part of that weight.", "The remaining notes are on the crystal's structure and ground state.", "r²SCAN puts the magnetic metals Cr, Fe and Co too low in energy beside many of their compounds, so one that has been made can seem unstable, most of all where that element is among its competing phases.", "r²SCAN can give a metal moments that are too large, or that the real one lacks, and can choose the wrong order."], "values": {"filled_shells": {"Ti 3d": {"electrons_per_atom": 3.0, "centre_eV": -1.39, "lower_mark_eV": -2.8, "upper_mark_eV": -0.3}, "V 3d": {"electrons_per_atom": 3.9, "centre_eV": -1.34, "lower_mark_eV": -2.4, "upper_mark_eV": -0.5}, "Fe 3d": {"electrons_per_atom": 6.9, "centre_eV": -2.19, "lower_mark_eV": -3.0, "upper_mark_eV": -1.0}}, "states_at_the_fermi_level_per_eV_per_atom": 0.67, "mean_states_per_eV_per_atom_in_ranges_from_the_fermi_level": {"−1.5 to 0 eV": 1.32, "−0.3 to 0 eV": 0.9, "0 to 0.3 eV": 0.73, "0 to 1.5 eV": 1.17}, "shares_at_the_fermi_level_percent": {"Ti 3d": 65, "V 3d": 13, "Fe 3d": 5, "the rest": 17}, "states_at_the_fermi_level_per_eV_per_atom_of_its_element": {"Ti 3d": 0.61, "V 3d": 0.47, "Fe 3d": 0.38}}, "structure": {"cell": {"a": 14.409, "b": 4.404, "c": 5.921, "beta": 106.73}, "sites": [["Ti", "4i", 0.1047, 0, 0.4163], ["Ti", "4i", 0.1517, 0, 0.9102], ["Ti", "4i", 0.3244, 0, 0.7954], ["Ti", "4i", 0.4796, 0, 0.241], ["V", "4i", 0.2978, 0, 0.3363], ["Fe", "2a", 0, 0, 0]], "relaxed_in": "r²SCAN", "starting_structure": "a calculated one from the Alexandria database"}, "ground_state": {"method": "r²SCAN", "program": "our DFT code", "energy_above_hull_meV_per_atom": 80, "magnetic_order": "ferrimagnetic"}, "notes_on_the_results": {"notes": ["Within 1.5 eV of the Fermi level the density of states, per eV and atom and averaged over about 0.1 eV, is highest (1.70) at −1.05 eV. It stays above half of that from −2.93 to −0.12 eV, which reaches beyond those 1.5 eV. Within 1.5 eV of the Fermi level it is lowest (0.67) at the Fermi level."]}, "run_times": {"this_property": ["Our DFT code, r²SCAN single point with density of states (11 atoms, 486 k-points, 3,072-point k-mesh for the density of states, spin-polarised): 4.1 min on 16 vCPUs (Intel Xeon)."]}}